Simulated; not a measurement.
{"formula": "Cu2GaSe2S", "space_group": "Cc", "property": "surface energy and work function", "of": {"face": "(1 1 0)", "terminations": ["Cu, with S at 0.54 Å beneath it as cut", "Se, with Cu at 0.66 Å beneath it as cut"]}, "method": {"name": "r²SCAN on a slab", "program": "dft", "known_error": "In our r²SCAN tests, work functions were 0.2 eV too low on average and up to 0.7 (37 faces of 16 crystals), and five elements' mean surface energies within 21% of measurement; compounds' are untested."}, "notes": ["The surface stress is rough: in our test on one face of a metal, it went from 0.8 to 1.9 N/m with the mesh and the thickness.", "The cut breaks 9.1 Cu–Se (2.37 to 2.45 Å) and 2.3 Cu–S (2.25 Å) bonds per nm², for the two new faces together.", "The slab's two sides differ, so its energy and stress are their means, and any pair of numbers is in the order of the terminations.", "The slab is bare and stoichiometric. A learned potential (PET-OMat) chose its cut and starting positions, from which r²SCAN relaxed it, with its middle held. A reconstruction may have been missed, and no other thickness was tried."], "caution": "Some of these results are doubtful; see the notes after them.", "structure": {"cell": {"a": 6.703, "b": 11.556, "c": 6.662, "beta": 110.13}, "sites": [["Cu", "4a", 0, 0.0747, 0], ["Cu", "4a", 0.017, 0.2398, 0.5215], ["Ga", "4a", 0.0344, 0.4133, 0.0265], ["Se", "4a", 0.388, 0.0853, 0.1368], ["Se", "4a", 0.3929, 0.2557, 0.6416], ["S", "4a", 0.3959, 0.4179, 0.141]], "relaxed_in": "r²SCAN", "starting_structure": "a calculated one from the Open Quantum Materials Database", "slab": {"atoms": 24, "thickness_A": 11.1, "surface_cell": {"a": 6.66, "b": 6.68, "gamma": 80.1}}}, "values": {"mean_surface_energy_J_per_m2": 0.5, "work_function_eV": [5.07, 5.82], "mean_tensile_surface_stress_averaged_over_directions_N_per_m": 0.0, "outer_atoms_move_out_from_slab_middle_A": [{"Cu": -0.85}, {"Se": -0.08}]}, "ground_state": {"method": "r²SCAN", "program": "dft", "energy_above_hull_meV_per_atom": 0, "magnetic_order": "none"}, "notes_on_the_results": {"notes": ["Relaxing forms new Cu–Cu bonds of 2.49 Å.", "It moves Cu atoms by up to 1.4 Å, so the values are of a face that has rearranged, and may no longer end as it was cut.", "Another cut of this face gives 0.56 J/m², as the mean of its two sides."]}, "run_times": {"this_property": ["The learned potential PET-OMat, first guess at the structure, which DFT may not use (12 atoms): 12 s on 4 vCPUs (Intel Xeon).", "The learned potential PET-OMat, screening and relaxations of candidate slabs, 3 runs (at most 112 atoms): from 54 s (1 face) to 7.7 min (14 faces) on 16 vCPUs, summing to 9.8 min.", "r²SCAN relaxation in a fixed cell, 5 runs (cell with vacuum): from 78 s (24 atoms, 36 k-points, 5 steps) to 5.7 min (48 atoms, 18 k-points, 8 steps) on 16 vCPUs (Intel Xeon), summing to 13 min.", "r²SCAN single point, 9 runs: from 64 s (12 atoms, 891 k-points) to 8.3 min (48 atoms, 45 k-points, cell with vacuum) on 16 vCPUs (Intel Xeon), summing to 28 min.", "Together these used 13 vCPU-hours.", "These runs were for 5 cuts of its faces together."]}}